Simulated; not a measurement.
{"formula": "Ba4NbAs4", "space_group": "P4_2/nmc", "property": "a calculation that gave no result", "of": {"calculation": "magnetocrystalline anisotropy", "settings": {"functional": "r2SCAN", "self-consistent": false}}, "method": {"name": "magnetocrystalline anisotropy, for the crystal as relaxed in r²SCAN+rVV10", "program": "dft"}, "caution": "The crystal's structure or ground state is in some doubt; see the notes after the results.", "structure": {"origin_choice": 2, "cell": {"a": 9.441, "c": 6.908}, "sites": [["Ba", "8g", 0.25, 0.0281, 0.5712], ["Nb", "2a", 0.75, 0.25, 0.75], ["As", "8g", 0.25, 0.529, 0.0506]], "relaxed_in": "r²SCAN+rVV10", "starting_structure": "a calculated one from the Alexandria database"}, "ground_state": {"method": "r²SCAN+rVV10", "program": "dft", "energy_above_hull_meV_per_atom": 74, "magnetic_order": "ferromagnetic"}, "notes_on_the_results": {"notes": ["The anisotropy is not settled, since the spins' response to spin–orbit coupling could not be solved.", "The remaining notes are on the crystal's structure and ground state.", "DFT often gives a metal weak moments that the real one lacks, so this one's may not be real."]}, "run_times": {"this_calculation": ["r²SCAN single point with force-theorem magnetic anisotropy, stopped by an error (18 atoms, 64 k-points, spin-polarised): 2.7 min on 16 vCPUs (Intel Xeon)."]}}